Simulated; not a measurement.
{"formula": "AgNb2PS10", "space_group": "C2/c", "property": "relaxed structure and formation energy", "method": {"name": "r²SCAN+rVV10", "program": "dft", "known_error": "On layered crystals in our tests, it missed measured formation enthalpies by 0.08 eV per atom and volumes by 1.9% on average. Its competing phases and elements may have used any of our builds. Put on one zero, their energies agreed within 0.13 meV per atom in nine of ten, but about one magnetic run in fifty ended in another state."}, "notes": ["The hull is built from a list of measured and predicted phases of these elements, in the same method. Most of those were relaxed by a learned potential and then loosely by DFT, which in a few left the potential's cell as it was.", "In our tests the cohesive energies of 22 transition metals missed by 0.4 eV per atom on average, and a compound carries its elements' errors in proportion.", "A label such as Nb1 counts that element's sites, in the structure's order.", "Our list of phases has no other structure of this formula, so none was compared.", "r²SCAN+rVV10 puts Cu's and Ag's filled d levels too high, so such a compound's gap is typically 0.6 to 1.1 eV too narrow, and can close."], "structure": {"cell": {"a": 24.162, "b": 7.727, "c": 12.95, "beta": 95.42}, "sites": [["Ag", "8f", 0.055, 0.0227, 0.0871], ["Nb", "8f", 0.1375, 0.4348, 0.2127], ["Nb", "8f", 0.1397, 0.4443, 0.5045], ["P", "8f", 0.0966, 0.109, 0.3605], ["S", "8f", 0.0418, 0.0842, 0.8748], ["S", "8f", 0.0626, 0.3836, 0.0646], ["S", "8f", 0.0647, 0.3572, 0.3483], ["S", "8f", 0.0656, 0.3709, 0.6262], ["S", "8f", 0.1364, 0.0913, 0.2268], ["S", "8f", 0.1522, 0.1144, 0.4895], ["S", "8f", 0.156, 0.344, 0.8586], ["S", "8f", 0.2106, 0.3582, 0.0987], ["S", "8f", 0.2105, 0.452, 0.3709], ["S", "8f", 0.2141, 0.3914, 0.6447]], "relaxed_in": "r²SCAN+rVV10", "before_relaxation": {"source": "a calculated one from the Materials Project", "space_group": "C2/c", "cell": {"a": 25.319, "b": 8.233, "c": 13.059, "beta": 93.75}, "sites": [["Ag", "8f", 0.0573, 0.0287, 0.0956], ["Nb", "8f", 0.135, 0.4323, 0.2135], ["Nb", "8f", 0.1367, 0.4485, 0.5048], ["P", "8f", 0.0938, 0.1275, 0.3666], ["S", "8f", 0.0417, 0.0559, 0.8854], ["S", "8f", 0.064, 0.3827, 0.0696], ["S", "8f", 0.0654, 0.3646, 0.3538], ["S", "8f", 0.0657, 0.3865, 0.6296], ["S", "8f", 0.1321, 0.1087, 0.2306], ["S", "8f", 0.1462, 0.1353, 0.4937], ["S", "8f", 0.1551, 0.3589, 0.8565], ["S", "8f", 0.2047, 0.3629, 0.0931], ["S", "8f", 0.2049, 0.4449, 0.3677], ["S", "8f", 0.2084, 0.4031, 0.6414]]}}, "values": {"formation_energy_eV_per_atom": -0.661, "energy_above_hull_meV_per_atom": 0, "cohesive_energy_eV_per_atom": 4.31, "band_gap_eV": 1.55, "gap_is_direct": true, "least_direct_gap_eV": 1.55, "density_g_per_cm3": 3.56, "volume_Å3_per_atom": 21.49, "magnetic_order": "none", "dimensions_of_bonding": 2, "is_polar": false, "nearest_neighbours_Å": {"P–S": 2.02, "S–S": 2.02, "Nb–S": 2.47, "Ag–S": 2.57}, "neighbours": {"Ag": "6 S at 2.57 to 3.09 Å", "Nb1 and Nb2": "8 S at 2.47 to 2.67 Å and 1 Nb at 2.86 Å", "P": "4 S at 2.02 to 2.07 Å", "S1": "1 P at 2.02 Å and 2 Ag at 2.57 and 2.78 Å", "S2 and S4": "1 S at 2.06 Å, 2 Nb at 2.47 to 2.56 Å and 1 Ag at 2.81 to 3.09 Å", "S3": "1 P at 2.07 Å and 2 Nb at 2.67 Å", "S5": "1 P at 2.06 Å, 1 Ag at 2.60 Å and 1 Nb at 2.66 Å", "S6": "1 P at 2.04 Å, 1 Nb at 2.58 Å (P–S–Nb 90°) and 1 Ag at 2.97 Å", "S7, S8, S9 and S10": "1 S at 2.02 to 2.05 Å and 2 Nb at 2.47 to 2.58 Å"}, "shortest_distances_of_other_pairs_Å": {"Ag–Ag": 3.34, "Ag–P": 3.35}, "lowest_mixture_of_other_formulas": [{"formula": "AgNb4P2S20", "space_group": "C2/c", "share_of_atoms": 0.771, "formation_energy_eV_per_atom": -0.675, "structure_is_by_analogy": true}, {"formula": "NbS3", "space_group": "P2_1/m", "share_of_atoms": 0.114, "formation_energy_eV_per_atom": -0.973, "structure_is_from": "the Materials Project"}, {"formula": "Ag3PS4", "space_group": "Pmn2_1", "share_of_atoms": 0.114, "formation_energy_eV_per_atom": -0.252, "structure_is_from": "the Materials Project"}], "energy_above_that_mixture_meV_per_atom": 0}, "notes_on_the_results": {"notes": ["DFT reaches this structure both by itself and after a learned potential has taken the relaxation's first steps. No distortion of lower symmetry was looked for, except any that an order of spins or orbitals brings, so the crystal may be unstable against one.", "Through its 6 S, Ag shares edges with 1 Ag, 2 Nb and 1 P, and corners with 2 Nb and 2 P. Through its 8 S, each Nb shares faces with 2 Nb, edges with 1 Ag and 1 P, and a corner with 1 Ag. Through its 4 S, P shares edges with 1 Ag and 2 Nb, and corners with 2 Ag.", "The strongest bonds, judged by their lengths, form layers, and the shortest contact between those is S–S at 3.24 Å.", "The formation energy is relative to fcc Ag, bcc Nb, black P (measured enthalpies usually start from red P or else from white P, which lies higher) and orthorhombic S₈.", "The relaxed crystal is itself among the listed phases, one from the Materials Project, and the Materials Project or the COD lists a sample in its space group.", "No moments survive from a start with parallel spins.", "The band gap is direct, at the zone-boundary point k = (0.5, 0.5, 0). Here k is in the reciprocal axes of the conventional cell."]}, "run_times": {"relaxation_and_ground_state": ["The learned potential PET-MAD, first guess at the structure, which DFT may not use (56 atoms): 17 s on 4 vCPUs (Intel Xeon).", "r²SCAN+rVV10 single point, 2 runs (56 atoms, 9 k-points, spin-polarised): 21 s each on 16 vCPUs (AMD EPYC).", "r²SCAN+rVV10 relaxation, 4 runs (56 atoms): from 26 s (9 k-points, 7 steps) to 70 s (9 k-points, 12 steps) on 16 vCPUs (AMD EPYC), summing to 2.6 min.", "r²SCAN+rVV10 single point with band energies, 2 runs (56 atoms, 10 k-points): 17 s (bands at 7 k-points) and 25 s (bands at 19 k-points) on 16 vCPUs (AMD EPYC).", "Together these used 66 vCPU-minutes."]}}